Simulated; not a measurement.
{"reaction": "[Y(H₂O)₈]³⁺ + H₂PO₄⁻ ⇌ [Y(H₂PO₄)(H₂O)₇]²⁺ + H₂O", "what": "Binding of H₂PO₄⁻, to give Y(III) with 1 × phosphate, at a net charge of +2", "ligand": {"name": "phosphate", "as_a_neutral_molecule": "H₃PO₄", "SMILES_without_its_movable_protons,_and_with_its_donors_numbered": "[O-:1]P([O-:2])([O-:3])=[O:4]"}, "about": "An equilibrium in water at 25 °C and infinite dilution, of the sort that decides what wet etches, cleans and polishes dissolve and keep in solution. A complex here has one central atom, and is given in its lowest form found, with whatever number of bound waters that has. Ions and ligands are crossed to fill series, so many of these species would really precipitate, polymerise or react further, or form too slowly to be seen, and none of that is considered.", "series": ["Binding of H₂PO₄⁻, to give M(III) with 1 × phosphate, at a net charge of +2", "Binding of L, with a charge of −1, to give Y(III) with 1 × L, at a net charge of +2", "Binding of H₂PO₄⁻, to give Y(III) with n × phosphate, at a net charge of +3 − n"], "method": {"solvent": "There are two models of the water, both inside a continuum. The fuller one gives each solute 12 explicit outer waters, beyond any that are bound to its centre. The other has no outer waters. The continuum has no hydrogen bonds, and hydrates small or highly charged ions too weakly, so without outer waters a reaction that neutralises charge is often too favourable by many powers of ten.", "structures": "The learned potential OrbMol-v2, with a cheap continuum and corrections from DFT, searched the number of bound waters, the donors, the protons' places, the shape and the conformation. The lowest forms were then relaxed in B3LYP-D4 by PySCF, in C-PCM water with SMD's radii, with def2-SVP on H to F, def2-TZVP on heavier atoms (less the main groups' f functions), and diffuse functions on N, chalcogens and halogens. They were ranked by their free energy in ωB97M-V, the main method, less 8 kJ/mol for each bound water, which is our estimate of its gain from outer waters. The lowest was given outer waters, as were any close second and any likely form with one or two more bound waters, which may last only among outer ones. The lowest of those was then taken, by that method and the potential's vibrations, or by DFT's own where those were in doubt. It's used in every method. The model with no outer waters uses the form from which that cluster was begun, which needn't be its own lowest. Except under its clusters, a species is described below as it is with no outer waters.", "outer_waters": "The learned potential searched about 250 arrangements of the outer waters on that form, and B3LYP-D4 relaxed the whole of the likeliest cluster in which the solute keeps its protons and ligands. Its vibrations are from one-sided differences of DFT's forces, less the potential's estimate of their anharmonic error. A solute X has the chemical potential of X(H₂O)₁₂, less that of (H₂O)₁₂ at a twelfth of the liquid's concentration. One minimum so stands for the liquid's many arrangements. Bound waters may come off as it relaxes, which leaves more than 12 outer ones, and those further ones are subtracted at water's own chemical potential. The solute's conformation isn't searched again among the waters, so it may keep an inner hydrogen bond that they would really open. A free ligand, or an ion with only water's ligands, usually has the mean of two or three independent searches. Any CCSD(T) value with outer waters is ωB97M-V's, plus what CCSD(T) changes in the reaction without them, in which each proton is for this counted as H₃O⁺ less H₂O. There is none if a species has another form among the waters.", "free_energies": "All methods share the terms for nuclear motion: a rigid rotor with B3LYP-D4's unscaled harmonic vibrations, from differences of its forces, with Grimme's free-rotor entropy for modes under about 100 cm⁻¹. Small imaginary wavenumbers, which waters' nearly free turns often give, count as real. The terms include the spin's multiplicity and the symmetry number, which for a complex and its clusters is that of its donors on the nearest ideal polyhedron, halved if it's chiral and its ligand isn't. A linear complex has the whole molecule's, if that is larger. Other forms, conformers and orbital degeneracy aren't counted. Solutes are at 1 mol/L, and water is the pure liquid.", "energies": "Final energies are single points by PySCF, in the def2-TZVPD basis with density fitting, in SMD's continuum of water at 25 °C, with SMD18's radii for Br and I and at least 2 Å for each metal. Elements past Kr have def2's scalar-relativistic core potentials, and there is no other relativity, no spin–orbit coupling and no counterpoise correction. The second continuum is C-PCM, with 1.2 times the van der Waals radii (1.32 Å for H, and at least 2.4 Å for metals) and no surface tensions. The values in a vacuum are on the same structures. There most ions with two or more negative charges don't bind their last electrons, which only the basis holds in.", "water": "With outer waters, a water molecule's chemical potential is the step from (H₂O)₁₂ to (H₂O)₁₃, by the means of about 16 searches of each. Without them, it's that of one molecule in the continuum, at 55.34 mol/L.", "properties": "Charges, spins and Wiberg's bond orders are of ωB97M-V's orbitals in SMD, in intrinsic atomic orbitals that are built on the free atoms' Hartree–Fock orbitals. The frontier levels are that calculation's too, where the lowest empty one is often a diffuse state, and the dipole is about the centre of mass.", "tests": "Of 464 species that were searched again with twice the starts, 13 came out over 14 kJ/mol lower with outer waters, which is 2.5 powers of ten in a constant, and 13 as much higher. The largest fall was 25 kJ/mol. Of 925 searches of outer waters on ions that had several, 1 ended over 25 kJ/mol above their middle one, or the lower of two. Such a stray is left out, but wouldn't be noticed in a complex with a ligand, which nearly always has only one. In 189 reactions with no outer waters, ωB97M-V/def2-QZVPPD was 2.9 kJ/mol from the main method on average (4.2% of their free energies' mean size). In 189 reactions with no outer waters, ωB97M-V by Psi4 was 0.9 kJ/mol from the main method on average (1.3% of their free energies' mean size).", "runs": "The runs below include those on rival forms, whose warnings needn't apply to the forms that are used."}, "results": [{"model": "with 12 outer waters", "equation": "[Y(H₂O)₈]³⁺ + H₂PO₄⁻ ⇌ [Y(H₂PO₄)(H₂O)₇]²⁺ + H₂O", "known_error": "Against 553 binding constants that were measured, or follow from measured constants, ωB97M-V's values with 12 outer waters were 2.5 powers of ten off on average (50% of their mean size), with a mean error of +1.8. The other methods' average misses were: PBE0-D3(BJ) 3.3, r²SCAN-D4 2.9, CCSD(T) 2.5 (on 131). Between like-charged cases that differ only in the ion or the ligand, the 2741 changes were off by 67% of their measured mean size, and 92% of the 1754 of a power of ten or more had the right sign. Within one oxidation state, the 2708 changes were off by 67% of their measured mean size, and 92% of the 1736 of a power of ten or more had the right sign. The check of ωB97M-V, whose marks were 2 powers of ten, 50% and 85%, was missed. For the 270 with a ligand that we class, like this one, as binding by one donor, the mean error was +0.3, with a standard deviation of 1.9. For the 51 with this case's charges, the mean error was +0.3, with a standard deviation of 2.1. For the 5 with this ion, the mean error was +0.7, with a standard deviation of 1.1. For the 30 with this ligand, the mean error was −0.5, with a standard deviation of 2.0.", "scatter": "Independent searches of one solute's outer waters scatter by about 6 kJ/mol, which here is a standard deviation of about 1.4 in the value.", "log₁₀ K of binding": {"ωB97M-V": 2.6, "PBE0-D3(BJ)": 3.9, "r²SCAN-D4": 1.9}, "agreement": "The 3 methods agree in sign, and span 2.0, or 77% of ωB97M-V's value. They share the structures and the model of the water, whose errors aren't in that spread."}, {"model": "with no outer waters", "equation": "[Y(H₂O)₈]³⁺ + H₂PO₄⁻ ⇌ [Y(H₂PO₄)(H₂O)₇]²⁺ + H₂O", "known_error": "Against 553 binding constants that were measured, or follow from measured constants, ωB97M-V's values with no outer waters were 9.3 powers of ten off on average (185% of their mean size), with a mean error of +9.3. The other methods' average misses were: PBE0-D3(BJ) 10.0, r²SCAN-D4 10.1, LC-ωPBE-D3(BJ) 10.4, CCSD(T) 9.1 (on 188). Between like-charged cases that differ only in the ion or the ligand, the 2741 changes were off by 121% of their measured mean size, and 93% of the 1754 of a power of ten or more had the right sign. Within one oxidation state, the 2708 changes were off by 120% of their measured mean size, and 93% of the 1736 of a power of ten or more had the right sign. The check of ωB97M-V, whose marks were 2 powers of ten, 50% and 85%, was missed. For the 270 with a ligand that we class, like this one, as binding by one donor, the mean error was +6.9, with a standard deviation of 5.1. For the 51 with this case's charges, the mean error was +10.5, with a standard deviation of 5.4. For the 5 with this ion, the mean error was +8.9, with a standard deviation of 4.3. For the 30 with this ligand, the mean error was +6.5, with a standard deviation of 3.8.", "log₁₀ K of binding": {"ωB97M-V": 5.8, "PBE0-D3(BJ)": 6.2, "r²SCAN-D4": 6.2, "LC-ωPBE-D3(BJ)": 5.9}, "agreement": "The 4 methods agree in sign, and span 0.4, or 7% of ωB97M-V's value. They share the structures and the model of the water, whose errors aren't in that spread.", "in_another_continuum": {"ωB97M-V in C-PCM": 11.7}}], "free_energy's_parts_kJ_per_mol": {"ωB97M-V energy in a vacuum": -1239.7, "ωB97M-V SMD solvation": 1173.1, "B3LYP-D4 nuclear motion, with spin and symmetry": 33.5, "total with no outer waters": -33.1, "ωB97M-V change to the model with outer waters": 18.4, "total with 12 outer waters": -14.7}, "species": [{"species": "[Y(H₂O)₈]³⁺", "spin": "singlet", "coordination_number": 8, "shape": "square antiprismatic", "bonds_to_the_centre": [{"donor": "H₂O", "B3LYP-D4_lengths_Å": [2.389, 2.391, 2.397, 2.399, 2.399, 2.401, 2.405, 2.406], "ωB97M-V_bond_orders": [0.32, 0.32, 0.32, 0.32, 0.32, 0.32, 0.31, 0.31]}], "ωB97M-V_charges_e": {"Y": 1.52, "H₂O, on average": 0.18}, "most_positive_proton": {"on": "O", "ωB97M-V_charge_e": 0.436, "B3LYP-D4_bond_length_Å": 0.971}, "ωB97M-V_levels_eV": {"highest filled": -12.444, "lowest empty": 0.208}, "ωB97M-V_dipole_D": 4.04, "ωB97M-V_SMD_solvation_energy_kJ_per_mol": -1834.4, "B3LYP-D4_zero_point_energy_kJ_per_mol": 503.0, "symmetry_number": 8, "searched": {"relaxations by the learned potential": 264, "constitutions ranked by DFT": 12, "forms that DFT began to relax": 6}, "other_forms": [{"form": "[Y(H₂O)₉]³⁺", "spin": "singlet", "shape": "tricapped trigonal prismatic", "donors": {"H₂O": 9}, "free_energy_above_it_with_no_outer_waters_kJ_per_mol": {"ωB97M-V": 13.3, "PBE0-D3(BJ)": 19.5, "r²SCAN-D4": 11.7, "LC-ωPBE-D3(BJ)": 20.9}}], "forms_compared_with_outer_waters": {"about": "Each is from its own search, and as DFT left it. Their free energies are by ωB97M-V and the learned potential's vibrations, and are unsure by about 10 kJ/mol. ", "forms": [{"form": "[Y(H₂O)₈]³⁺", "spin": "singlet", "shape": "square antiprismatic", "donors": {"H₂O": 8}, "free_energy_kJ_per_mol": 0}, {"form": "[Y(H₂O)₉]³⁺", "spin": "singlet", "shape": "tricapped trigonal prismatic", "donors": {"H₂O": 9}, "free_energy_kJ_per_mol": 8}]}, "its_clusters_with_outer_waters": [{"hydrogen_bonds_given_to_the_outer_waters": 13, "hydrogen_bonds_taken_from_them": 3, "ωB97M-V_charge_on_them_e": 0.74, "B3LYP-D4_bonds_to_the_centre_Å": {"H₂O": [2.378, 2.38, 2.394, 2.396, 2.405, 2.412, 2.413, 2.464]}, "ωB97M-V_chemical_potential_less_that_with_no_outer_waters_kJ_per_mol": -17.4}, {"hydrogen_bonds_given_to_the_outer_waters": 15, "hydrogen_bonds_taken_from_them": 4, "ωB97M-V_charge_on_them_e": 0.79, "B3LYP-D4_bonds_to_the_centre_Å": {"H₂O": [2.383, 2.395, 2.408, 2.412, 2.413, 2.431, 2.438, 2.44]}, "ωB97M-V_chemical_potential_less_that_with_no_outer_waters_kJ_per_mol": -18.0}]}, {"species": "H₂PO₄⁻", "spin": "singlet", "the_ligands'_movable_protons_are_on": {"phosphoryl O": 2}, "most_positive_proton": {"on": "O", "ωB97M-V_charge_e": 0.425, "B3LYP-D4_bond_length_Å": 0.972}, "ωB97M-V_most_negative_donor's_charge_e": -1.15, "ωB97M-V_levels_eV": {"highest filled": -10.237, "lowest empty": 0.925}, "ωB97M-V_dipole_D": 7.3, "ωB97M-V_SMD_solvation_energy_kJ_per_mol": -314.3, "B3LYP-D4_zero_point_energy_kJ_per_mol": 95.9, "symmetry_number": 1, "searched": {"relaxations by the learned potential": 176, "constitutions ranked by DFT": 1, "forms that DFT began to relax": 2}, "its_clusters_with_outer_waters": [{"hydrogen_bonds_given_to_the_outer_waters": 2, "hydrogen_bonds_taken_from_them": 7, "ωB97M-V_charge_on_them_e": -0.21, "ωB97M-V_chemical_potential_less_that_with_no_outer_waters_kJ_per_mol": -25.5}, {"hydrogen_bonds_given_to_the_outer_waters": 2, "hydrogen_bonds_taken_from_them": 8, "ωB97M-V_charge_on_them_e": -0.24, "ωB97M-V_chemical_potential_less_that_with_no_outer_waters_kJ_per_mol": -30.9}, {"hydrogen_bonds_given_to_the_outer_waters": 2, "hydrogen_bonds_taken_from_them": 6, "ωB97M-V_charge_on_them_e": -0.21, "ωB97M-V_chemical_potential_less_that_with_no_outer_waters_kJ_per_mol": -27.9}]}, {"species": "[Y(H₂PO₄)(H₂O)₇]²⁺", "spin": "singlet", "coordination_number": 8, "shape": "square antiprismatic", "bonds_to_the_centre": [{"donor": "phosphoryl O of H₂PO₄", "B3LYP-D4_lengths_Å": [2.289], "ωB97M-V_bond_orders": [0.44]}, {"donor": "H₂O", "B3LYP-D4_lengths_Å": [2.404, 2.406, 2.406, 2.422, 2.424, 2.425, 2.441], "ωB97M-V_bond_orders": [0.32, 0.31, 0.31, 0.3, 0.31, 0.31, 0.3]}], "ωB97M-V_charges_e": {"Y": 1.47, "H₂PO₄": -0.61, "H₂O, on average": 0.16}, "the_ligands'_movable_protons_are_on": {"phosphoryl O": 2}, "most_positive_proton": {"on": "O", "ωB97M-V_charge_e": 0.439, "B3LYP-D4_bond_length_Å": 0.973}, "ωB97M-V_levels_eV": {"highest filled": -10.897, "lowest empty": 0.319}, "ωB97M-V_dipole_D": 18.97, "ωB97M-V_SMD_solvation_energy_kJ_per_mol": -944.8, "B3LYP-D4_zero_point_energy_kJ_per_mol": 548.2, "symmetry_number": 1, "searched": {"relaxations by the learned potential": 220, "constitutions ranked by DFT": 30, "forms that DFT began to relax": 9}, "other_forms": [{"form": "[Y(H₂PO₄)(H₂O)₈]²⁺", "spin": "singlet", "shape": "tricapped trigonal prismatic", "donors": {"phosphoryl O of H₂PO₄": 1, "H₂O": 8}, "the_ligands'_movable_protons_are_on": {"phosphoryl O": 2}, "free_energy_above_it_with_no_outer_waters_kJ_per_mol": {"ωB97M-V": 11.7, "PBE0-D3(BJ)": 16.9, "r²SCAN-D4": 10.2, "LC-ωPBE-D3(BJ)": 18.7}}, {"form": "[Y(H₂PO₄)(H₂O)₆]²⁺", "spin": "singlet", "shape": "capped trigonal prismatic", "donors": {"phosphoryl O of H₂PO₄": 1, "H₂O": 6}, "the_ligands'_movable_protons_are_on": {"phosphoryl O": 2}, "free_energy_above_it_with_no_outer_waters_kJ_per_mol": {"ωB97M-V": 3.4, "PBE0-D3(BJ)": -2.5, "r²SCAN-D4": 4.8, "LC-ωPBE-D3(BJ)": -2.1}}], "B3LYP-D4_harmonic_wavenumbers_cm⁻¹": "48 54 59 61 80 97 102 112 116 120 129 135 139 141 151 153 160 162 170 174 187 205 211 238 244 250 267 278 282 286 291 294 304 316 321 326 334 357 371 394 452 459 465 468 485 496 502 504 520 546 726 820 866 874 989 1031 1071 1160 1560 1565 1568 1572 1578 1587 1610 3488 3528 3745 3750 3751 3752 3754 3756 3758 3805 3807 3829 3832 3833 3833 3834", "B3LYP-D4_atoms_Å": "Y 0.000 0.000 0.000; O 1.613 -1.358 0.892; P 3.105 -1.211 1.112; O 3.616 0.191 0.972; O 3.925 -2.124 0.099; O 3.498 -1.874 2.513; O -1.041 -2.084 0.662; O -2.173 -0.130 -1.067; O -0.584 2.165 -0.871; O -1.552 0.693 1.700; O 1.155 1.421 1.590; O 1.942 0.913 -1.164; O 0.351 -1.348 -1.962; H -1.338 2.638 -0.483; H 1.219 -1.778 -2.034; H 1.030 2.379 1.504; H -1.883 -2.060 1.145; H -2.505 -1.008 -1.315; H 2.737 0.801 -0.594; H -1.213 0.778 2.606; H 3.645 -3.055 0.059; H -2.321 0.435 -1.842; H 0.129 2.818 -0.952; H 3.004 -1.524 3.275; H -2.401 0.229 1.775; H -0.302 -2.042 -2.145; H 2.177 0.536 -2.026; H 2.124 1.262 1.544; H -0.442 -2.629 1.198", "forms_compared_with_outer_waters": {"about": "Each is from its own search, and as DFT left it. Their free energies are by ωB97M-V and the learned potential's vibrations, and are unsure by about 10 kJ/mol. ", "forms": [{"form": "[Y(H₂PO₄)(H₂O)₇]²⁺", "spin": "singlet", "shape": "dodecahedral", "donors": {"phosphoryl O of H₂PO₄": 1, "H₂O": 7}, "the_ligands'_movable_protons_are_on": {"phosphoryl O": 2}, "free_energy_kJ_per_mol": 0}, {"form": "[Y(H₂PO₄)(H₂O)₈]²⁺", "spin": "singlet", "shape": "capped square antiprismatic", "donors": {"phosphoryl O of H₂PO₄": 1, "H₂O": 8}, "the_ligands'_movable_protons_are_on": {"phosphoryl O": 2}, "free_energy_kJ_per_mol": 16}]}, "its_clusters_with_outer_waters": [{"hydrogen_bonds_given_to_the_outer_waters": 12, "hydrogen_bonds_taken_from_them": 4, "ωB97M-V_charge_on_them_e": 0.69, "B3LYP-D4_bonds_to_the_centre_Å": {"phosphoryl O of H₂PO₄": [2.256], "H₂O": [2.416, 2.433, 2.433, 2.436, 2.44, 2.441, 2.454]}, "ωB97M-V_chemical_potential_less_that_with_no_outer_waters_kJ_per_mol": -36.5}], "the_first_cluster's_B3LYP-D4_atoms_Å": "Y 0.000 0.000 0.000; O 1.649 -1.211 0.950; P 2.991 -1.183 1.646; O 3.489 0.190 2.018; O 4.108 -1.844 0.740; O 2.868 -2.100 2.940; O -1.244 -1.790 1.087; O -1.776 -0.082 -1.673; O -0.332 2.304 -0.710; O -1.761 0.973 1.338; O 1.111 1.486 1.575; O 1.813 0.440 -1.573; O 0.444 -1.993 -1.361; H -0.708 2.451 -1.607; H 0.590 -2.811 -0.832; H 1.316 2.383 1.236; H -2.194 -1.617 1.306; H -1.706 -0.836 -2.313; H 2.579 0.926 -1.161; H -2.019 1.851 1.019; H 3.897 -2.772 0.393; H -1.799 0.721 -2.249; H 0.436 2.908 -0.610; H 1.990 -2.594 2.969; H -2.592 0.466 1.500; H -0.170 -2.228 -2.091; H 2.152 -0.445 -1.785; H 1.985 1.121 1.854; H -1.229 -2.623 0.590; O 1.929 3.650 0.031; H 2.192 4.557 0.245; H 2.756 3.135 -0.122; O 3.555 -4.242 -0.138; H 3.745 -4.331 -1.085; H 2.570 -4.319 -0.059; O -1.345 -2.106 -3.408; H -0.909 -1.738 -4.224; H -2.009 -2.748 -3.700; O 0.536 -3.334 2.807; H -0.151 -2.695 2.535; H 0.175 -3.842 3.575; O 0.857 -4.244 0.220; H 0.719 -4.038 1.177; H 0.352 -5.052 0.044; O 0.972 1.237 -4.095; H 1.345 1.015 -3.209; H 1.628 1.802 -4.530; O -1.416 2.145 -3.197; H -0.598 1.921 -3.705; H -1.970 2.704 -3.762; O -0.325 -4.797 4.944; H -1.171 -5.253 4.807; H -0.462 -4.266 5.745; O -4.457 -0.578 -1.018; H -4.988 0.208 -1.217; H -3.536 -0.338 -1.275; O -0.055 -0.924 -5.452; H 0.667 -1.462 -5.810; H 0.386 -0.162 -5.004; O -3.732 -0.869 1.549; H -4.179 -0.798 0.665; H -4.412 -1.074 2.208; O 3.816 1.698 -0.262; H 4.717 1.691 -0.618; H 3.841 1.178 0.581"}], "run_times": ["a search by a learned potential (OrbMol-v2, with a cheap continuum), with single points by B3LYP-D4 in C-PCM water in PySCF, 3 runs (3 to 31 atoms): 18 to 387 s each on 8 vCPUs (AMD EPYC).", "relaxation of the likeliest forms by B3LYP-D4 in C-PCM water, in PySCF (28 atoms): 905 s on 8 vCPUs (AMD EPYC).", "a search by a learned potential (OrbMol-v2, with a cheap continuum), with single points and forces by B3LYP-D4 in C-PCM water in PySCF (31 atoms): 241 s on 8 vCPUs (Intel Xeon).", "relaxation of the likeliest forms by B3LYP-D4 in C-PCM water, in PySCF, 2 runs (3 to 7 atoms): 17 to 50 s each on 4 vCPUs (AMD EPYC).", "vibrations by B3LYP-D4 in C-PCM water, in PySCF, 2 runs (3 to 7 atoms): 5 to 67 s each on 4 vCPUs (AMD EPYC).", "def2-TZVPD single points in PySCF, in four functionals in SMD water, and in ωB97M-V also in C-PCM and a vacuum, 8 runs (3 to 28 atoms): 11 to 1,297 s each on 4 vCPUs (AMD EPYC, Intel Xeon).", "vibrations by B3LYP-D4 in C-PCM water, in PySCF, 4 runs (25 to 29 atoms): 688 to 1,582 s each on 16 vCPUs (AMD EPYC).", "a search of outer waters by a learned potential (OrbMol-v2, with a cheap continuum), 9 runs (43 to 68 atoms): 651 to 1,547 s each on 32 vCPUs (AMD EPYC, Intel Xeon).", "relaxation with outer waters by B3LYP-D4 in C-PCM water, in PySCF, 7 runs (43 to 64 atoms): 320 to 1,132 s each on 16 vCPUs (AMD EPYC, Intel Xeon).", "def2-TZVPD single points in PySCF, in three functionals in SMD water, 6 runs (61 to 68 atoms): 962 to 1,363 s each on 32 vCPUs (AMD EPYC, Intel Xeon).", "vibrations with outer waters by B3LYP-D4 in C-PCM water, in PySCF, 13 runs (43 to 65 atoms): 1,238 to 5,047 s each on 32 vCPUs (AMD EPYC, Intel Xeon).", "def2-TZVPD single points in PySCF, in three functionals in SMD water, 3 runs (43 atoms): 411 to 801 s each on 16 vCPUs (AMD EPYC).", "a search by a learned potential (OrbMol-v2, with a cheap continuum), with single points and forces by B3LYP-D4 in C-PCM water in PySCF (32 atoms): 915 s on 16 vCPUs (AMD EPYC).", "relaxation of the likeliest forms by B3LYP-D4 in C-PCM water, in PySCF (32 atoms): 1,319 s on 16 vCPUs (AMD EPYC).", "def2-TZVPD single points in PySCF, in four functionals in SMD water, and in ωB97M-V also in C-PCM and a vacuum, 3 runs (29 to 32 atoms): 613 to 958 s each on 8 vCPUs (AMD EPYC).", "vibrations by B3LYP-D4 in C-PCM water, in PySCF (32 atoms): 1,078 s on 32 vCPUs (AMD EPYC).", "relaxation with outer waters by B3LYP-D4 in C-PCM water, in PySCF, 2 runs (65 to 68 atoms): 805 to 1,220 s each on 32 vCPUs (Intel Xeon)."]}